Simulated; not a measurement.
{"formula": "Sr2Ni15Cu2", "space_group": "R-3m", "property": "relaxed structure and formation energy", "method": {"name": "r²SCAN", "program": "dft", "known_error": "On magnetic metals in our tests, it missed measured formation enthalpies by 0.08 eV per atom and volumes by 2% on average. Its competing phases and elements may have used any of our builds. Put on one zero, their energies agreed within 0.13 meV per atom in nine of ten, but about one magnetic run in fifty ended in another state."}, "notes": ["A learned potential took the relaxation's first steps, and DFT finished it. No distortion of lower symmetry was looked for, except any that an order of spins or orbitals brings, so the crystal may be unstable against one.", "The hull is built from a list of measured and predicted phases of these elements, in the same method. Most of those were relaxed by a learned potential and then loosely by DFT, which in a few left the potential's cell as it was.", "In our tests the cohesive energies of 22 transition metals missed by 0.4 eV per atom on average, and a compound carries its elements' errors in proportion.", "The states at the Fermi level are averaged over about 0.1 eV.", "A label such as Ni1 counts that element's sites, in the structure's order.", "The formation energy is relative to fcc Sr (ferromagnetic in r²SCAN, unlike the real metal; the moments lower that metal by about 8 meV per Sr atom), ferromagnetic fcc Ni and fcc Cu.", "Our list of phases has no other structure of this formula, so none was compared.", "r²SCAN can give a metal moments that are too large, or that the real one lacks, and can choose the wrong order."], "values": {"formation_energy_eV_per_atom": 0.026, "energy_above_hull_meV_per_atom": 44, "cohesive_energy_eV_per_atom": 4.25, "band_gap_eV": 0.0, "states_at_fermi_level_per_eV_per_atom": 0.97, "unenhanced_sommerfeld_coefficient_mJ_per_K2_per_mol_of_atoms": 2.29, "density_g_per_cm3": 8.01, "volume_Å3_per_atom": 12.91, "magnetic_order": "ferromagnetic", "kind_of_order_is_decided_in_this_method": true, "net_moment_μB_per_formula_unit": 8.44, "dimensions_of_bonding": 3, "is_polar": false, "nearest_neighbours_Å": {"Cu–Cu": 2.36, "Ni–Ni": 2.36, "Sr–Cu": 2.97}, "neighbours": {"Sr": "1 Cu at 2.97 Å, 18 Ni at 3.02 to 3.24 Å and 1 Sr at 3.71 Å", "Ni1": "8 Ni (4 at 2.36 and 4 at 2.40 Å), 2 Cu at 2.56 Å and 2 Sr at 3.24 Å [icosahedron]", "Ni2": "8 Ni at 2.36 to 2.59 Å, 2 Cu at 2.68 Å and 2 Sr at 3.03 Å [distorted icosahedron]", "Ni3": "8 Ni at 2.40 to 2.59 Å, 1 Cu at 2.56 Å and 3 Sr (1 at 3.02, 1 at 3.11 and 1 at 3.19 Å) [distorted icosahedron]", "Cu": "1 Cu at 2.36 Å, 12 Ni (6 at 2.56 and 6 at 2.68 Å) and 1 Sr at 2.97 Å"}, "lowest_mixture_of_other_formulas": [{"formula": "Ni", "share_of_atoms": 0.636}, {"formula": "Sr2Ni3", "space_group": "P-3m1", "share_of_atoms": 0.241, "formation_energy_eV_per_atom": -0.048, "structure_is_from": "OQMD"}, {"formula": "SrNiCu12", "space_group": "Fm-3c", "share_of_atoms": 0.123, "formation_energy_eV_per_atom": -0.049, "structure_is_by_analogy": true}], "energy_above_that_mixture_meV_per_atom": 44}, "structure": {"cell": {"a": 8.41, "c": 12.016}, "sites": [["Sr", "6c", 0, 0, 0.3455], ["Ni", "9d", 0.5, 0, 0.5], ["Ni", "18f", 0.2857, 0, 0], ["Ni", "18h", 0.1629, 0.8371, 0.1783], ["Cu", "6c", 0, 0, 0.0981]], "relaxed_in": "r²SCAN", "before_relaxation": {"source": "a calculated one from the Alexandria database", "space_group": "R-3m", "cell": {"a": 8.486, "c": 12.159}, "sites": [["Sr", "6c", 0, 0, 0.3451], ["Ni", "9d", 0.5, 0, 0.5], ["Ni", "18f", 0.2868, 0, 0], ["Ni", "18h", 0.1633, 0.8367, 0.1782], ["Cu", "6c", 0, 0, 0.0985]]}}, "notes_on_the_results": {"notes": ["The relaxed crystal is itself among the listed phases, one from Alexandria."]}, "run_times": {"relaxation_and_ground_state": ["The learned potential PET-OMat, first guess at the structure, which DFT may not use (19 atoms): 11 s on 4 vCPUs (AMD EPYC).", "r²SCAN single point, 2 runs (19 atoms): 25 s (50 k-points, spin-polarised) and 38 s (200 k-points, light settings) on 4 vCPUs (Intel Xeon).", "r²SCAN single point, 11 runs (spin-polarised): from 13 s to 2.6 min (both of those: 19 atoms, 200 k-points, light settings) on 16 vCPUs (Intel Xeon), summing to 13 min.", "r²SCAN relaxation, 3 runs (spin-polarised, 5 steps): from 26 s (19 atoms, 175 k-points) to 91 s (38 atoms, 108 k-points) on 16 vCPUs (Intel Xeon), summing to 3.4 min.", "r²SCAN single point, 2 runs (38 atoms, 100 k-points, spin-polarised, light settings): 86 s to 2.7 min each on 16 vCPUs (Intel Xeon).", "r²SCAN single point (38 atoms, 100 k-points, spin-polarised, light settings): 29 min on 32 vCPUs (Intel Xeon).", "r²SCAN single point, with its SCF unconverged (38 atoms, 100 k-points, spin-polarised, light settings): 17 min on 16 vCPUs (Intel Xeon).", "r²SCAN single point with band energies (19 atoms, 400 k-points, bands at 110 k-points, spin-polarised): 59 s on 16 vCPUs (Intel Xeon).", "Together these used 26 vCPU-hours."]}}